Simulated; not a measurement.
{"formula": "ScCrPt4Ga2", "space_group": "P4/mmm", "property": "relaxed structure and formation energy", "method": {"name": "r²SCAN", "program": "our DFT code", "known_error": "On magnetic metals in our tests, it missed measured formation enthalpies by 0.08 eV per atom and volumes by 2% on average."}, "notes": ["A learned potential took the relaxation's first steps, and DFT finished it. No distortion of lower symmetry was looked for, except any that an order of spins or orbitals brings, so the crystal may be unstable against one.", "The values with spin–orbit coupling rest on a further run, with no atom moved and the spins started along c. All the others leave it out. In our tests on six compounds, our DFT code and VASP differed by 0.01 eV per atom on average in the coupling's effect on the formation energy.", "The hull is built from a list of measured and predicted phases of these elements, in the same method. Most of those were relaxed by a learned potential and then loosely by DFT, which in a few left the potential's cell as it was.", "In our tests the cohesive energies of 22 transition metals missed by 0.4 eV per atom on average, and a compound carries its elements' errors in proportion.", "The states at the Fermi level are averaged over about 0.1 eV.", "A label such as Ga1 counts that element's sites, in the structure's order.", "Our list of phases has no other structure of this formula, so none was compared.", "r²SCAN puts the magnetic metals Cr, Fe and Co too low in energy beside many of their compounds, so one that has been made can seem unstable, most of all where that element is among its competing phases. In our tests, the formation energies of CoSb, Co₂P, Zr₂Co, HfCo₂, FeGe, FeSi and Cr₃Si lay about 0.1 to 0.2 eV per atom above measured ones, but those of Pt's alloys with Cr or Fe (CrPt₃, FePt, FePt₃ and Fe₃Pt) lay about as far below.", "r²SCAN can give a metal moments that are too large, or that the real one lacks, and can choose the wrong order."], "structure": {"cell": {"a": 4.039, "c": 7.443}, "sites": [["Sc", "1a", 0, 0, 0], ["Cr", "1d", 0.5, 0.5, 0.5], ["Pt", "4i", 0, 0.5, 0.2543], ["Ga", "1b", 0, 0, 0.5], ["Ga", "1c", 0.5, 0.5, 0]], "relaxed_in": "r²SCAN", "before_relaxation": {"source": "a calculated one from the Open Quantum Materials Database", "space_group": "P4/mmm", "cell": {"a": 4.06, "c": 7.494}, "sites": [["Sc", "1a", 0, 0, 0], ["Cr", "1d", 0.5, 0.5, 0.5], ["Pt", "4i", 0, 0.5, 0.2552], ["Ga", "1b", 0, 0, 0.5], ["Ga", "1c", 0.5, 0.5, 0]]}}, "values": {"formation_energy_eV_per_atom": -0.811, "energy_above_hull_meV_per_atom": 58, "cohesive_energy_eV_per_atom": 5.3, "band_gap_eV": 0.0, "states_at_fermi_level_per_eV_per_atom": 0.13, "unenhanced_sommerfeld_coefficient_mJ_per_K2_per_mol_of_atoms": 0.31, "density_g_per_cm3": 13.9, "volume_Å3_per_atom": 15.18, "magnetic_order": "antiferromagnetic", "kind_of_order_is_decided_in_this_method": true, "net_moment_μB_per_formula_unit": 0.0, "formation_energy_with_spin_orbit_eV_per_atom": -0.784, "band_gap_with_spin_orbit_eV": 0.0, "states_at_fermi_level_with_spin_orbit_per_eV_per_atom": 0.14, "dimensions_of_bonding": 3, "is_polar": false, "nearest_neighbours_Å": {"Cr–Pt": 2.72, "Pt–Ga": 2.72, "Sc–Pt": 2.77}, "neighbours": {"Sc": "8 Pt at 2.77 Å and 4 Ga at 2.86 Å [cuboctahedron]", "Cr": "8 Pt at 2.72 Å and 4 Ga at 2.86 Å [cuboctahedron]", "Pt": "2 Cr at 2.72 Å, 4 Ga (2 at 2.72 and 2 at 2.77 Å), 2 Sc at 2.77 Å and 4 Pt at 2.86 Å [cuboctahedron]", "Ga1": "8 Pt at 2.72 Å and 4 Cr at 2.86 Å [cuboctahedron]", "Ga2": "8 Pt at 2.77 Å and 4 Sc at 2.86 Å [cuboctahedron]"}, "lowest_mixture_of_other_formulas": [{"formula": "ScPt3Ga2", "space_group": "P6_3/mmc", "share_of_atoms": 0.75, "formation_energy_eV_per_atom": -1.0, "structure_is_by_analogy": true}, {"formula": "CrPt", "space_group": "P4/mmm", "share_of_atoms": 0.25, "formation_energy_eV_per_atom": -0.477, "structure_is_from": "the Materials Project"}], "energy_above_that_mixture_meV_per_atom": 58}, "notes_on_the_results": {"notes": ["The formation energy is relative to hcp Sc (ferromagnetic in r²SCAN, unlike the real metal; the moments lower it by about 40 meV per atom), antiferromagnetic bcc Cr, fcc Pt and α-Ga.", "Its electrons could fill whole bands, but these overlap the next by at least 0.86 eV."]}, "run_times": {"relaxation_and_ground_state": ["The learned potential PET-OMat, first guess at the structure, which DFT may not use (8 atoms): 16 s on 4 vCPUs (AMD EPYC).", "Our DFT code, r²SCAN single point, 8 runs (spin-polarised): from 8 s (8 atoms, 64 k-points) to 35 s (8 atoms, 720 k-points) on 4 vCPUs (AMD EPYC), summing to 2.5 min.", "Our DFT code, r²SCAN single point, 4 runs (16 atoms, spin-polarised): from 11 s (200 k-points, light settings) to 30 s (392 k-points) on 16 vCPUs (AMD EPYC), summing to 70 s.", "Our DFT code, r²SCAN relaxation, 2 runs (spin-polarised): 37 s (8 atoms, 294 k-points, 6 steps) and 40 s (16 atoms, 243 k-points, 4 steps) on 16 vCPUs.", "Our DFT code, r²SCAN single point with band energies (16 atoms, 392 k-points, bands at 111 k-points, spin-polarised): 42 s on 16 vCPUs (AMD EPYC).", "Our DFT code, r²SCAN single point with density of states (16 atoms, 98 k-points, 784-point k-mesh for the density of states, spin-polarised): 21 s on 16 vCPUs (AMD EPYC).", "Our DFT code, r²SCAN+SOC single point with density of states (16 atoms, 98 k-points, 784-point k-mesh for the density of states): 6.4 min on 16 vCPUs (Intel Xeon).", "Together these used 2.8 vCPU-hours."]}}